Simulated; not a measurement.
{"fragment": "(CH3)2NNH2", "formula": "C2H8N2", "covered_by": "PF3*, 4 in the cell, or 3.6 a nm²", "face": "Mo(110)", "about": "Part of a network of reactions for the thermal atomic layer deposition of Mo on itself. The slab was cut from the crystal at rev-vdW-DF2's lattice (a = 3.149 Å), and is 6.7 Å thick, with its lowest 50% of atoms held. In rev-vdW-DF2's tests of this slab with Cl, CO and an adatom, a finer k-mesh than the energies' moved an energy of adsorption by up to 0.03 eV (1.5%), a wider cell (where the site was the same) by 0.02 eV (0.8%), and more held layers by 0.02 eV (0.9%), where the percentages are of those energies' mean size. ", "method": "Plane-wave PAW DFT in our DFT code. rev-vdW-DF2 made the structures and vibrations, from starts that learned potentials proposed, and r²SCAN+rVV10, optB88-vdW and RPBE are single points on those structures. optB88-vdW is close kin to rev-vdW-DF2, so their agreement shows little. RPBE has no dispersion, so it binds large fragments too weakly, to the slab and to each other. A star marks what is adsorbed. Energies are electronic, with no zero-point energy unless they say so. PET-MAD ran with D3 dispersion. The slab is Mo64, with its lowest 32 atoms held, in a cell of 1.12 nm² by 25 Å, with a dipole correction. Its k-mesh is 2×2 shifted for structures and 3×3 for energies, which are extrapolated from a Gaussian smearing of 0.2 eV. Each energy had a search for lower electronic states. rev-vdW-DF2's also tested for a magnet, and the other methods have spin only where it found one. In a bond or a structure the slab's atoms are marked (s) and the layer's (l), and z is from the slab's highest atom under the layer alone. Atoms count as bonded within 1.22 times the sum of their covalent radii plus 0.1 Å, and hollows of different stacking aren't told apart. Wavenumbers are with the slab held still, so by the reduced mass the stretch of a bond to one of its atoms is too low, by up to about half where that atom is much the lighter. The layer is held still too, so the stretch of a heavy atom's bond to one of its light atoms can be several times too low. The layer's copies are spectators, and whatever the equation names is added to them. Every structure has that same count, which stay whole on the slab but are arranged anew, and its energy is taken against the layer alone, as its own search arranged it, which needn't be the lowest way. What is added can squeeze the spectators into the rest of a small cell, which can cost more than on a wide face at this coverage. Only a metal atom that is added, bare or in a complex, may bond to spectators, and not if one of its ligands is their like. Any other bond to one counts as another species, and so as another step. Whether such a layer would form, or last at a process's temperature, isn't tested here.", "the_layer_alone_in_rev-vdW-DF2": {"copies_by_their_bonds": {"P to 2 Mo": 4}}, "known_errors": ["Against 9 binding energies of H, O and small molecules on Ru, Rh and Ir, derived from measurements, the mean absolute error was 0.33 eV (29% of the mean size) in rev-vdW-DF2, 0.49 (43%) in r²SCAN+rVV10, 0.33 (29%) in optB88-vdW and 0.29 (25%) in RPBE. In rev-vdW-DF2, all of them were too strong. RPBE's error is mostly that of NH₃ and two alkanes, which it binds too weakly or not at all. In rev-vdW-DF2, 7 differences between them of over 0.2 eV (0.61 on average) were 25% off, and 100% had the right sign. So rev-vdW-DF2 missed our pass mark (0.2 eV and 25%, with differences under 50% off and 85% right in sign). Trends between faces are barely tested. No measured case had a halogen, a precursor or a large ligand, or was on Mo or a compound.", "That check is of clean faces. Among spectators only two values were checked, water's binding among O on Ru and CO's barrier to burning among O on Rh (with 0.44 of a layer, against the measured 0.5), and the mean absolute error was 0.18 eV (20% of the mean size) in rev-vdW-DF2, 0.33 (37%) in r²SCAN+rVV10, 0.18 (21%) in optB88-vdW and 0.27 (30%) in RPBE. These are too few for a pass.", "A lower arrangement may exist. A fragment that is no step's reactant has seldom had such a start.", "Of 161 random states and tops on covered faces, a search twice as long from another seed found one lower by over 0.1 eV for 29 (18%), by 1.12 eV at most, and only a higher one for 25. It found one for 1 of the 2 that had none.", "In 14 random cases with no spin in the narrower cells, VASP's r²SCAN+rVV10 gave the saddles' heights over their two ends within 0.008 eV of this program's on average (1.0% of their mean size), and 0.04 eV at worst."], "search": "The learned potential PET-MAD relaxed 72 starts, and then 32 changes to the lowest. Another learned potential relaxed the lowest again. DFT relaxed 4 of the proposed structures.", "reaction": "(CH3)2NNH2(g) → (CH3)2NNH2*", "its_energy_eV": {"covered": {"rev-vdW-DF2": -2.22, "r²SCAN+rVV10": -2.4, "optB88-vdW": -2.32, "RPBE": -0.68, "range": "1.72 eV, 90% of their mean size (0.18 eV without RPBE)", "signs": "agree"}, "clean": {"rev-vdW-DF2": -1.78, "r²SCAN+rVV10": -1.97, "optB88-vdW": -1.8, "RPBE": -0.61}}, "rise_from_the_clean_face_eV": {"rev-vdW-DF2": -0.44, "r²SCAN+rVV10": -0.43, "optB88-vdW": -0.52, "RPBE": -0.06, "range": "0.46 eV, 127% of their mean size (0.09 eV without RPBE)", "signs": "agree"}, "in_rev-vdW-DF2": {"bonded": "N to 1 Mo (×2)", "bonded_on_the_clean_face": "N to 1 Mo (×2)", "bonds_to_the_slab_Å": {"N5–Mo(s)": [2.38], "N10–Mo(s)": [2.25]}, "own_bonds_Å": {"C1–N5": 1.49, "N5–C6": 1.48, "N5–N10": 1.49}, "bader_charge_e": 0.18, "bader_charges_e": {"C1": 0.27, "N5": -0.7, "C6": 0.28, "N10": -0.77}, "work_function_eV": {"the_layer_alone": 5.43, "with_it": 4.68}, "wavenumbers_cm-1": "78 131 147 180 206 283 305 358 427 436 532 546 771 909 967 1064 1088 1119 1166 1186 1312 1374 1391 1408 1419 1436 1440 1569 2856 2917 2930 3025 3061 3090 3268 3341", "to_the_nearest_spectators_Å": ["H11–F(l) 1.94", "H12–F(l) 2.26", "H9–F(l) 2.47"], "structure_Å": "C1 0.00 0.00 3.25; H2 0.21 0.99 2.82; H3 -1.08 -0.12 3.35; H4 0.48 -0.09 4.24; N5 0.51 -1.06 2.34; C6 0.26 -2.38 2.95; H7 -0.82 -2.56 2.99; H8 0.70 -2.43 3.96; H9 0.74 -3.17 2.34; N10 1.98 -0.89 2.20; H11 2.24 0.00 2.66; H12 2.45 -1.65 2.71; Mo(s) -0.24 -0.81 0.09; Mo(s) 2.50 -0.85 0.01; F(l) 2.57 1.88 2.98; F(l) 3.60 -3.59 2.49; F(l) 1.49 -5.28 3.37"}, "run_times": ["a search for a fragment's layers with the learned potential PET-MAD (100 atoms): 1,724 s on 16 vCPUs (AMD EPYC).", "anneals by molecular dynamics, and relaxations with a learned potential, and not DFT (80 atoms): 136 s on one shared H100.", "relaxations with a learned potential, and not DFT, 2 runs (80 to 92 atoms): 2 to 3 s each on one shared H100.", "rev-vdW-DF2 relaxation of a slab in our DFT code, 8 runs (80 to 92 atoms): 126 to 213 s each on 16 vCPUs (AMD EPYC, Intel Xeon).", "rev-vdW-DF2 single point on a slab in our DFT code, with a search for lower electronic states, 4 runs (80 to 92 atoms): 33 to 537 s each on 16 vCPUs (AMD EPYC).", "a search for a fragment's poses with the learned potential PET-MAD (76 atoms): 251 s on 16 vCPUs (AMD EPYC).", "a search for a fragment's poses among spectators with the learned potential PET-MAD (92 atoms): 482 s on 16 vCPUs (AMD EPYC).", "r²SCAN+rVV10 single point on a slab in our DFT code, with a search for lower electronic states, 2 runs (80 to 92 atoms): 139 to 241 s each on 16 vCPUs (AMD EPYC).", "optB88-vdW single point on a slab in our DFT code, with a search for lower electronic states, 2 runs (80 to 92 atoms): 75 to 171 s each on 16 vCPUs (AMD EPYC, Intel Xeon).", "RPBE single point on a slab in our DFT code, with a search for lower electronic states, 2 runs (80 to 92 atoms): 65 s each on 16 vCPUs (AMD EPYC).", "rev-vdW-DF2 force constants of an adsorbate by finite differences in our DFT code, 2 runs (92 atoms): 850 to 2,020 s each on 16 vCPUs (Intel Xeon)."]}